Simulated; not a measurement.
{"formula": "Y5Si3", "space_group": "P6_3/mcm", "property": "relaxed structure and ground state", "method": {"name": "LDA", "program": "dft", "in_general": "The crystal is relaxed with density functional theory in a plane-wave PAW code, using LDA, the local density approximation, with spin. DFT starts from a learned potential's guess (PET-MAD or PET-OMat) where that lies near the starting structure, and from the starting structure too where the guess goes far. A few collinear magnetic orders are tried wherever a moment survives, and the relaxation keeps the starting symmetry unless such an order lowers it. All this is at 0 K, for perfectly ordered crystals, without zero-point energy, spin–orbit coupling, a Hubbard U or long-range dispersion forces.", "caveats": ["Its PAW files were made for PBE, and in tests two programs' LDA formation energies typically differed by 0.01 eV per atom, and by 0.02 in oxides."]}, "structure": {"cell": {"a": 8.307, "c": 6.226}, "sites": [["Y", "4d", "1/3", "2/3", 0], ["Y", "6g", 0.2434, 0, 0.25], ["Si", "6g", 0.6054, 0, 0.25]], "relaxed_in": "LDA", "starting_structure": "a calculated one from the Materials Project", "before_relaxation": {"space_group": "P6_3/mcm", "cell": {"a": 8.453, "c": 6.401}, "sites": [["Y", "4d", "1/3", "2/3", 0], ["Y", "6g", 0.2434, 0, 0.25], ["Si", "6g", 0.6061, 0, 0.25]]}}, "values": {"volume_Å3_per_atom": 23.25, "density_g_per_cm3": 4.72, "formation_energy_eV_per_atom": -0.769, "band_gap_eV": 0.0, "magnetic_order": "none"}, "notes_on_the_results": {"notes": ["Relaxed Y₅Si₃: space group P6_3/mcm, 16 atoms in the primitive cell, 23.25 Å³ per atom, 4.72 g/cm³", "Neighbours: Y1 has 6 Si at 2.99 Å and 8 Y (2 at 3.11 and 6 at 3.57 Å). Y2 has 5 Si (2 at 2.86, 1 at 3.01 and 2 at 3.36 Å) and 10 Y (2 at 3.50, 4 at 3.57 and 4 at 3.71 Å). Si has 9 Y at 2.86 to 3.36 Å. The shortest Si–Si distance is 3.57 Å.", "Formation energy: −0.769 eV per atom, from hcp Y (space group P6_3/mmc) and Si (space group Fd-3m).", "Magnetism: no moments. No lower state came from starting with parallel spins.", "Band gap (LDA): none, so it is a metal. The density of states at the Fermi level, averaged over about 0.1 eV, is 0.60 per eV per atom."]}, "run_times": {"this_calculation": ["LDA single point, 5 runs (16 atoms): from 10 s (36 k-points, spin-polarised) to 22 s (150 k-points, spin-polarised, light settings) on 4 vCPUs, summing to 81 s.", "LDA relaxation (16 atoms, 150 k-points, 5 steps): 6 s on 16 vCPUs (AMD EPYC).", "LDA single point with band energies (16 atoms, 175 k-points, bands at 78 k-points): 20 s on 16 vCPUs (AMD EPYC).", "Together these used 12 vCPU-minutes."]}}